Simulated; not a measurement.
{"formula": "K4Ba2SnP4", "space_group": "Cc", "property": "effective masses", "method": {"name": "r²SCAN+rVV10 without spin–orbit coupling or phonons, as the bare bands' conductivity masses, averaged over each edge's carriers at 300 K", "program": "The DFT code and BoltzTraP2 26.3.1", "known_error": "We have no test on bands as narrow as its holes', whose masses depend strongly on the functional, and whose real carriers often hop as small polarons, while in our tests the electrons' masses of 12 semiconductors were 8% off HSE06's."}, "notes": ["A carrier's mass is the harmonic mean over directions.", "The distance to the next band is the least at one k-point, among the states within 0.1 eV of the edge."], "caution": "The crystal's structure or ground state is in some doubt; see the notes after the results.", "values": {"electron_mass_mₑ": 0.33, "electron_masses_by_direction_mₑ": {"at 7° from the normal to the bc plane": 0.28, "along b": 0.3, "at 7° from c": 0.44}, "electron_density_of_states_mass_mₑ": 0.31, "effective_density_of_conduction_states_at_300_K_per_cm3": 4.3e+18, "conduction_bottom_at": "Γ", "distance_to_the_next_conduction_band_eV": 0.84, "hole_mass_mₑ": 3.3, "hole_masses_by_direction_mₑ": {"at 25° from the normal to the ab plane": 1.6, "at 11° from [10−1]": 6.2, "along b": 7.7}, "hole_density_of_states_mass_mₑ": 4.7, "effective_density_of_valence_states_at_300_K_per_cm3": 2.5e+20, "valence_top_at": "Γ", "distance_to_the_next_valence_band_eV": 0.0}, "structure": {"cell": {"a": 10.289, "b": 17.742, "c": 7.79, "beta": 91.97}, "sites": [["K", "4a", 0, 0.0713, 0], ["K", "4a", 0.0809, 0.2362, 0.7033], ["K", "4a", 0.0893, 0.4275, 0.5467], ["K", "4a", 0.2971, 0.3547, 0.0216], ["Ba", "4a", 0.2877, 0.0269, 0.6988], ["Ba", "4a", 0.4996, 0.2371, 0.7072], ["Sn", "4a", 0.2962, 0.1666, 0.3184], ["P", "4a", 0.0886, 0.097, 0.4061], ["P", "4a", 0.2891, 0.3017, 0.421], ["P", "4a", 0.298, 0.16, 0.9888], ["P", "4a", 0.4953, 0.0958, 0.4403]], "relaxed_in": "r²SCAN+rVV10", "starting_structure": "a calculated one from the Materials Project"}, "ground_state": {"method": "r²SCAN+rVV10", "program": "dft", "energy_above_hull_meV_per_atom": 0, "magnetic_order": "none"}, "notes_on_the_results": {"notes": ["The remaining notes are on the crystal's structure and ground state.", "At its size, the gap in r²SCAN+rVV10 is typically 20 to 40% too narrow, by our tests, and can be under half the real one."]}, "run_times": {"this_property": ["r²SCAN+rVV10 single point with band energies, 6 runs (22 atoms, 16 k-points): from 25 s (bands at 27 k-points) to 2.2 min (bands at 178 k-points) on 16 vCPUs (Intel Xeon), summing to 9.2 min.", "r²SCAN+rVV10 single point with band energies (22 atoms, 16 k-points, bands at 1 k-point): 15 s on 4 vCPUs (AMD EPYC).", "BoltzTraP2, band interpolation and Boltzmann transport (22 atoms, 10 bands, 492 irreducible k-points): 17 s on 4 vCPUs (AMD EPYC).", "Together these used 2.5 vCPU-hours."]}}